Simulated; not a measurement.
{"formula": "BiCrSbO6", "space_group": "P4_2nm", "property": "Mössbauer parameters", "of": {"nucleus": "121Sb"}, "method": {"name": "r²SCAN", "program": "dft", "known_error": "In our tests its isomer shifts missed 16 measured ones by 0.5 mm/s on average, and its quadrupole couplings missed 83 measured ones of various elements, three of them Sb's, by 10% in the median."}, "notes": ["The parameters are for atoms at rest. Velocities are for the γ ray of 37.13 keV. They are calculated without the U, on the structure and in the magnetic order that r²SCAN+U gave. The coupling is eQVzz, for the ground level's tabulated quadrupole moment Q of −543 mb (Stone, IAEA, INDC(NDS)-0833, 2021).", "The hyperfine field rests on the calculated magnetic order, leaves out its orbital and dipolar parts, and isn't given as a value. At Sb in Pd₂MnSb it was 15% too large (Phys. Rev. C 13, OSTI 7362589).", "The isomer shift is against InSb, from the density at the nucleus by a straight line that is fitted to the measured shifts of 16 sites. In our tests that line put InSb itself at +0.47 mm/s, and not at zero. How well it ranks similar crystals hasn't been tested.", "Spin–orbit coupling is left out, which can move the gradients at and beside Bi and Sb. In our tests it moved some heavy elements' by next to nothing, and Bi's in Bi₂Se₃ by over half.", "The gradients are those of the magnetic state, whose order, uneven filling of the orbitals or slight distortion can give a site a gradient or an asymmetry that the structure's symmetry forbids.", "The remaining notes are on the crystal's structure and ground state.", "A non-collinear magnetic order, of which none was calculated, may be lower.", "In our tests on oxides, the gap in r²SCAN with a U missed measured ones by 0.5 eV on average, and was about as often too wide as too narrow.", "r²SCAN+U can choose the wrong magnetic order, or give one to a crystal that really has none."], "caution": "The crystal's structure or ground state is in some doubt; see the notes after the results.", "values": {"sites": {"Sb": {"isomer_shift_mm_per_s": 7.67, "quadrupole_coupling_mm_per_s": 2.67, "Vzz_1e21_V_per_m2": -6.1, "asymmetry": 0.02, "Vzz_axis": "along c", "contact_hyperfine_field_T": null}}}, "structure": {"cell": {"a": 4.777, "c": 9.63}, "sites": [["Bi", "2a", 0, 0, 0], ["Cr", "2a", 0, 0, 0.3305], ["Sb", "2a", 0, 0, 0.6674], ["O", "4c", 0.1752, 0.1752, 0.5001], ["O", "4c", 0.2032, 0.2032, 0.8174], ["O", "4c", 0.2028, 0.2028, 0.1816]], "relaxed_in": "r²SCAN+U (U = 1 eV on Cr)", "starting_structure": "a calculated one from the Alexandria database"}, "ground_state": {"method": "r²SCAN+U", "program": "dft", "energy_above_hull_meV_per_atom": 121, "magnetic_order": "antiferromagnetic"}, "notes_on_the_results": {"notes": ["At Sb the calculation gives a contact hyperfine field of size 8.7 T.", "By Löwdin's projections, Sb's valence shell holds 1.02 s and 1.76 p electrons, of which the p orbital along the axis of Vzz holds 0.58 electrons, and the two across it 0.59 each on average. These counts move charge from anions to cations, so they compare only between sites with like neighbours, and to about 0.03 electron. In our tests an imbalance of under 0.2 electron followed the gradient poorly. In a few test crystals an s electron was worth about −19 mm/s of shift, and a p electron +1.", "The remaining notes are on the crystal's structure and ground state.", "The electrons with a U may settle in several states, and this is the lowest that a search found in this cell.", "The ground state's band edges weren't searched for again with spin–orbit coupling, so its gap with that may be too wide."]}, "run_times": {"this_property": ["r²SCAN single point, 3 runs (36 atoms, spin-polarised): from 40 s (24 k-points) to 2.2 min (90 k-points) on 16 vCPUs (AMD EPYC), summing to 4.5 min.", "r²SCAN single point with electric field gradients (36 atoms, 90 k-points, spin-polarised): 96 s on 16 vCPUs (AMD EPYC).", "Together these used 98 vCPU-minutes."]}}